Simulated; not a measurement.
{"formula": "VCl4", "space_group": "P-1", "property": "Bader charges", "method": {"name": "r²SCAN+U+rVV10 (U = 1 eV on V), with Bader's analysis of the density", "program": "our DFT code", "known_error": "In our tests on over 100 crystals, our DFT code's and VASP's mean charges of an element differed by 0.01 e in the median, and by about 0.3 e at most, in perchlorates, where our DFT code's match a calculation with all the electrons."}, "notes": ["A Bader charge is not an oxidation state: in a salt it's usually smaller, and in an alloy it also counts how the atoms share the space.", "Our own script averages the atoms' charges, and gives any maximum of the density on a bond between two like atoms of a non-metal or metalloid to those atoms.", "The remaining notes are on the crystal's structure and ground state.", "In our tests on five chlorides and bromides, the gap in r²SCAN with a U was up to 1.5 eV too narrow.", "r²SCAN+U+rVV10 can choose the wrong magnetic order, or give one to a crystal that really has none.", "A U can give moments to a compound with one d electron that really has none, as it does the metal SrVO₃, and VO₂, whose ions really pair."], "caution": "The crystal's structure or ground state is in some doubt; see the notes after the results.", "structure": {"cell": {"a": 6.312, "b": 9.507, "c": 9.526, "alpha": 77.79, "beta": 89.43, "gamma": 89.59}, "sites": [["V", "2i", 0.0769, 0.2505, 0.1326], ["V", "2i", 0.4212, 0.2481, 0.6328], ["Cl", "2i", 0.0656, 0.0669, 0.3067], ["Cl", "2i", 0.0765, 0.5706, 0.8047], ["Cl", "2i", 0.084, 0.81, 0.0419], ["Cl", "2i", 0.1024, 0.3083, 0.5723], ["Cl", "2i", 0.3966, 0.3133, 0.0769], ["Cl", "2i", 0.4182, 0.5789, 0.3026], ["Cl", "2i", 0.427, 0.8078, 0.5495], ["Cl", "2i", 0.4295, 0.0711, 0.8134]], "relaxed_in": "r²SCAN+U+rVV10 (U = 1 eV on V)", "starting_structure": "a calculated one from the Materials Project"}, "values": {"mean_charges_e": {"V": 1.87, "Cl": -0.47}, "mean_basin_volumes_Å3": {"V": 9.7, "Cl": 32.5}}, "ground_state": {"method": "r²SCAN+U+rVV10", "program": "our DFT code", "energy_above_hull_meV_per_atom": 13, "magnetic_order": "ferromagnetic", "kind_of_order_is_decided_in_this_method": false}, "notes_on_the_results": {"notes": ["The remaining notes are on the crystal's structure and ground state.", "The crystal lies 13 meV per atom above another structure of this formula, one built by analogy with a form of NbCl₄, in space group P2/m.", "The magnetic order is undecided, since the lowest states are too close to rank with confidence.", "The gap depends on the order: in r²SCAN+U+rVV10 and on the same k-points, another state, with opposed spins and no net moment, has a gap that is 0.10 eV wider."]}, "run_times": {"this_property": ["Our DFT code, r²SCAN+U+rVV10 single point with Bader charges (20 atoms, 72 k-points, spin-polarised): 75 s on 16 vCPUs (AMD EPYC)."]}}